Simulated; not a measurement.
{"formula": "HfIr2Cu", "space_group": "P4/mmm", "property": "Mössbauer parameters", "of": {"nucleus": "193Ir"}, "method": {"name": "r²SCAN", "program": "dft", "known_error": "These runs use's own PAW data, which differ from the ground state's."}, "notes": ["Spin–orbit coupling is left out, which can move the gradients at and beside Hf and Ir. In our tests it moved some heavy elements' by next to nothing, and Bi's in Bi₂Se₃ by over half."], "structure": {"cell": {"a": 3.984, "c": 3.743}, "sites": [["Hf", "1a", 0, 0, 0], ["Ir", "2e", 0, 0.5, 0.5], ["Cu", "1c", 0.5, 0.5, 0]], "relaxed_in": "r²SCAN", "starting_structure": "a calculated one from the Alexandria database"}, "values": {"sites": {"Ir": {"isomer_shift_mm_per_s": 0.48, "quadrupole_splitting_mm_per_s": 2.04, "Vzz_1e21_V_per_m2": 12.3, "asymmetry": 0.7, "Vzz_axis": "along c"}}}, "ground_state": {"method": "r²SCAN", "program": "dft", "energy_above_hull_meV_per_atom": 51, "magnetic_order": "none"}, "notes_on_the_results": {"notes": ["The parameters are for atoms at rest. Velocities are for the γ ray of 73 keV. The splitting has the sign of eQVzz, for the ground level's tabulated quadrupole moment Q of +751 mb (Stone, IAEA, INDC(NDS)-0833, 2021).", "By Löwdin's projections in the DFT code, Ir's d orbitals hold 8.09 electrons, and dxy + dx²−y² − (dxz + dyz)/2 − dz² is −0.16, with z along the axis of Vzz. These counts move charge from anions to cations, so they compare only between sites with like neighbours, and to about 0.03 electron. A positive imbalance makes Vzz more positive, but uneven p orbitals, which aren't counted, often outweigh it.", "The isomer shift is against Ir metal, from the density at the nucleus by a straight line that is fitted to the measured shifts of 7 sites. So few sites make the known error itself unsure, and five of them are complex ions, which we calculated in salts of our own choice."]}, "run_times": {"this_property": ["r²SCAN single point with electric field gradients (4 atoms, 16,464 k-points): 63 s on 4 vCPUs (Intel Xeon).", "r²SCAN single point with electric field gradients on a coarser k-mesh as a check (4 atoms, 6,656 k-points): 87 s on 4 vCPUs (Intel Xeon).", "r²SCAN single point (4 atoms, 3,528 k-points): 28 s on 4 vCPUs (AMD EPYC).", "Together these used 12 vCPU-minutes."]}}